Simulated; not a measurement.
{"formula": "La(OH)3", "space_group": "P6_3/m", "property": "surface energy and band edges", "of": {"face": "(1 0 -1 0)", "termination": "O, with 2 H at 0.32 Å beneath it as cut"}, "method": {"name": "r²SCAN on a slab, with HSE06 for the band edges that are marked so", "program": "dft", "known_error": "In our tests on ten faces, ionisation energies were on average 0.4 eV off in HSE06 and 0.8 in r²SCAN, and up to 1.1 and 1.7 too low (MgO), and seven faces' affinities 0.3 and 0.4 eV off on average, and up to 0.9 and 1.2; the surface energy is untested."}, "notes": ["The cut breaks 7.9 La–O (2.55 Å) bonds per nm², for the two new faces together.", "The slab is bare and stoichiometric. A learned potential (PET-OMat) chose its cut and starting positions, from which r²SCAN relaxed it, with its middle held. A reconstruction may have been missed.", "The remaining notes are on the crystal's structure and ground state.", "The gap in r²SCAN is typically 20 to 30% too narrow, by our tests."], "values": {"surface_energy_J_per_m2": 0.4, "ionisation_energy_eV": 5.73, "electron_affinity_eV": 1.45, "ionisation_energy_hse06_eV": 6.52, "electron_affinity_hse06_eV": 1.11, "gap_at_face_eV": 4.28, "tensile_surface_stress_averaged_over_directions_N_per_m": 0.3, "outer_atoms_move_out_from_slab_middle_A": {"O": -0.01}}, "structure": {"cell": {"a": 6.552, "c": 3.841}, "sites": [["La", "2c", "1/3", "2/3", 0.25], ["O", "6h", 0.3913, 0.082, 0.25], ["H", "6h", 0.2762, 0.1324, 0.25]], "relaxed_in": "r²SCAN", "starting_structure": "a calculated one from the Materials Project", "slab": {"atoms": 42, "thickness_A": 17.0, "surface_cell": {"a": 3.84, "b": 6.55, "gamma": 90.0}}}, "ground_state": {"method": "r²SCAN", "program": "dft", "energy_above_hull_meV_per_atom": 0, "magnetic_order": "none"}, "run_times": {"this_property": ["The learned potential PET-OMat, first guess at the structure, which DFT may not use (14 atoms): 9 s on 4 vCPUs (AMD EPYC).", "The learned potential PET-OMat, screening and relaxations of candidate slabs, 3 runs (at most 128 atoms): from 2.6 min (1 face) to 8.3 min (12 faces) on 16 vCPUs (AMD EPYC), summing to 15 min.", "r²SCAN relaxation in a fixed cell, 6 runs (cell with vacuum): from 7 s (28 atoms, 15 k-points, 5 steps) to 29 s (56 atoms, 10 k-points, 8 steps) on 16 vCPUs (AMD EPYC), summing to 2.1 min.", "r²SCAN single point, 5 runs: from 8 s (14 atoms, 96 k-points) to 18 s (28 atoms, 24 k-points, cell with vacuum) on 4 vCPUs, summing to 59 s.", "r²SCAN single point, 7 runs (cell with vacuum): from 8 s (56 atoms, 4 k-points) to 26 s (84 atoms, 12 k-points) on 16 vCPUs (AMD EPYC), summing to 1.8 min.", "r²SCAN single point with band energies, 3 runs (cell with vacuum): from 24 s (42 atoms, 24 k-points, bands at 26 k-points) to 49 s (84 atoms, 12 k-points, bands at 20 k-points) on 16 vCPUs (AMD EPYC), summing to 2.0 min.", "r²SCAN single point with band energies, 2 runs (14 atoms, bands at 1 k-point): 5 s (96 k-points) and 6 s (45 k-points) on 4 vCPUs.", "HSE06 single point, 4 runs: from 6 s (14 atoms, 45 k-points) to 83 s (56 atoms, 8 k-points, cell with vacuum) on 16 vCPUs (AMD EPYC), summing to 2.3 min.", "Together these used 6.2 vCPU-hours.", "These runs were for 3 cuts of its faces together."]}}